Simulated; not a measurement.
{"formula": "NbRh3", "space_group": "Pm-3m", "property": "surface energy and work function", "of": {"face": "(1 1 0)", "terminations": ["NbRh, with 2 Rh at 1.37 Å beneath it as cut", "2 Rh, with NbRh at 1.37 Å beneath it as cut"]}, "method": {"name": "r²SCAN on a slab", "program": "dft", "known_error": "In our r²SCAN tests, work functions were 0.2 eV too low on average and up to 0.7 (37 faces of 16 crystals), and five elements' mean surface energies within 21% of measurement; compounds' are untested."}, "notes": ["The surface stress is rough: in our test on one face of a metal, it went from 0.8 to 1.9 N/m with the mesh and the thickness.", "The cut breaks 28.4 Nb–Rh (2.73 Å) and 28.4 Rh–Rh (2.73 Å) bonds per nm², for the two new faces together.", "The slab's two sides differ, so its energy and stress are their means, and any pair of numbers is in the order of the terminations.", "The slab is bare and stoichiometric. A learned potential (PET-OMat) chose its cut and starting positions, from which r²SCAN relaxed it, with its middle held. A reconstruction may have been missed, and no other thickness was tried.", "The remaining notes are on the crystal's structure and ground state.", "A real form can lie above another if it is made at high pressure or temperature. DFT can also misrank two forms, as r²SCAN puts rutile above anatase, and hcp Co above bcc."], "caution": "The crystal's structure or ground state is in some doubt; see the notes after the results.", "values": {"mean_surface_energy_J_per_m2": 2.75, "work_function_eV": [3.97, 4.24], "mean_tensile_surface_stress_averaged_over_directions_N_per_m": 1.8, "outer_atoms_move_out_from_slab_middle_A": [{"Nb": -0.2, "Rh": -0.1}, {"Rh": -0.12}]}, "structure": {"cell": {"a": 3.866}, "sites": [["Nb", "1a", 0, 0, 0], ["Rh", "3c", 0, 0.5, 0.5]], "relaxed_in": "r²SCAN", "starting_structure": "a measured one from the Crystallography Open Database", "slab": {"atoms": 24, "thickness_A": 16.4, "surface_cell": {"a": 3.87, "b": 5.47, "gamma": 90.0}}}, "ground_state": {"method": "r²SCAN", "program": "dft", "energy_above_hull_meV_per_atom": 7, "magnetic_order": "none"}, "notes_on_the_results": {"notes": ["Another cut of this face gives 2.8 J/m².", "The remaining notes are on the crystal's structure and ground state.", "The crystal lies 7 meV per atom above another structure of this formula, one from the Materials Project in space group P6_3/mmc."]}, "run_times": {"this_property": ["The learned potential PET-OMat, screening and relaxations of candidate slabs, 3 runs (at most 112 atoms): from 25 s (1 face) to 48 s (8 faces) on 16 vCPUs (Intel Xeon), summing to 99 s.", "r²SCAN relaxation in a fixed cell, 4 runs (cell with vacuum, 4 steps): from 33 s (28 atoms, 49 k-points) to 3.4 min (48 atoms, 35 k-points) on 16 vCPUs (AMD EPYC), summing to 6.5 min.", "r²SCAN single point, 3 runs (cell with vacuum): from 15 s (28 atoms, 100 k-points) to 1.9 min (48 atoms, 70 k-points) on 16 vCPUs (AMD EPYC), summing to 3.0 min.", "r²SCAN single point, 5 runs: from 23 s (4 atoms, 3,000 k-points) to 2.2 min (16 atoms, 196 k-points, cell with vacuum) on 4 vCPUs, summing to 5.8 min.", "Together these used 3.4 vCPU-hours.", "These runs were for 4 cuts of its faces together."]}}